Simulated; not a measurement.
{"material": "amorphous SiO₂/largely crystalline HfO₂ with an oxide layer of 50% Nd and 50% Sc, at 3.6×10¹⁴ cations/cm²", "family": "thinner and thicker dipole layers between amorphous silica and largely crystalline hafnia", "design": {"dopant": "Sc", "codopant": "Nd", "share": 50, "cations": 4}, "added_cations_1e14_per_cm2": {"Nd": 1.81, "Sc": 1.81}, "method": "Learned potentials made this structure. NEP89 quenched the two films, and PET-MAD relaxed them, and then, with every mass set to 25 u, melted the middle of the stack at 5000 K, held it at 3200 K for 4.5 ps, cooled it to 1400 K in 9 ps and then to 100 K, and relaxed it. r²SCAN in our DFT code at 500 eV (PAW, Γ point, dipole correction) then relaxed it for up to 12 steps, towards 0.12 eV/Å. Atoms tagged 0 stayed where the potentials put them, and those tagged 2 moved as one body. The undoped stacks' and crystalline oxides' values were calculated beforehand in our DFT code, with the same PAW files. A threshold shift is the vacuum step of a blank, which is the same stack with a layer of HfO₂, less this stack's. The learned potential is poor for open 4f shells, so it melted La in place of Nd, and only the DFT relaxation tells the two apart. There Nd is trivalent, with its 4f electrons held in the core, so their levels are left out of the gap. The blank's layer has as many cations as this one. What HSE06 adds to the blank is taken from a blank with eight. No cell was tested for whether bonds still join the silica to the hafnia.", "check_against_measurements": "At this dose the method failed its check. With La, Al and Y, mean shifts from the blank were 0.165 V off, where predicting no shift gives 0.166, though the three came out in the measured order. From the stack with no layer, which wasn't the check's zero, they were 0.05 V off. The measured values were interpolated or scaled from other doses, and the other elements and quantities are unchecked at this one. No measured shift was compared for Nd. Measured with Sc alone, in other stacks: −0.05 V for a whole film of its oxide, with fixed charge taken out (Adachi et al., ECS Transactions 11(4), 157, 2007).", "limits": "There is no silicon channel, gate metal or fixed charge, and the layer was put at the interface by hand. The potentials have no explicit long-range electrostatics. PET-MAD's energies favour large dipoles more than r²SCAN's do, so it probably exaggerates differences between layers. The slab's free faces can set its gap. The melt's height is fixed by an assumed volume for each oxide, which the added thickness mostly repeats.", "note": "This is one small glass. Its step scatters from glass to glass by 0.6 to 1.2 V, depending on the layer, so only the mean of many is a prediction. A state's shares are as our DFT code divides it among the atoms, and another division would give other shares.", "caution": "Some of these results are doubtful; see the notes after them.", "zero_of_the_shifts": "The blank only adds HfO₂ to HfO₂, which should shift nothing, yet its vacuum step lies 0.21 ± 0.05 V from that of the stack with no layer, for an unknown cause. So the zero of these shifts is unsure by about that much, and those from the blank were mostly more negative than the measured ones.", "threshold_shift_of_all_cells_V": {"mean": -0.239, "standard_error": 0.07, "cells": 127, "mean_from_the_stack_with_no_layer": -0.028}, "r2SCAN": {"vacuum_step_hafnia_less_silica_eV": -0.513, "slab_gap_eV": 4.13, "highest_filled_state_shares": {"Si": 0.0, "O": 0.96, "Hf": 0.04, "Nd": 0.0, "Sc": 0.0}, "lowest_empty_state_shares": {"Si": 0.02, "O": 0.4, "Hf": 0.13, "Nd": 0.4, "Sc": 0.05}, "threshold_shift_V": -0.825, "largest_force_left_eV_per_angstrom": 0.093, "dopants": {"Nd": {"effective_coordination_number": 4.29, "oxygen_bond_angstrom": 2.359, "share_of_its_oxygens_on_Si": 0.25, "share_of_its_oxygens_on_Hf": 0.62}, "Sc": {"effective_coordination_number": 5.21, "oxygen_bond_angstrom": 2.091, "share_of_its_oxygens_on_Si": 0.27, "share_of_its_oxygens_on_Hf": 0.82}}, "Si_O_Si_bridges": 43, "oxygens_on_one_Si": 10, "O_O_bonds": 0}, "structure_from_the_learned_potentials": {"cell_angstrom": [10.5, 10.5, 28.0], "elements": "Si O O O O Si Si O O O Si O Si O O Si Si O Si Si O O O O O O O Si O O Si O O O O O O O Si O Si Si O O Si O Si O O O O Si O O O O Si O O O Si O O Si O O Si O O Si Si Si O O O O Hf O O Hf Hf O O O O O Hf O O O O O Hf O O O Hf O O O O O O Hf O O Hf Hf Hf O O O O O Hf O O Hf Hf Hf O O Hf O O Hf O O O O Hf Hf O O Hf O Hf O Hf Hf O Hf Hf O O Nd O O Sc O O O Nd Sc", "tags": "1111101001001000110101010100110100111100100110101001001000011110010110111121112112111211121211222122111121221212211111122222212121221122221222221111111111", "positions_angstrom": [[0.268, 4.067, 17.968], [8.621, 8.366, 10.293], [2.808, 8.599, 11.051], [8.222, 8.577, 15.281], [9.457, 6.964, 13.605], [1.683, 9.349, 6.011], [9.148, 6.932, 9.703], [3.358, 4.165, 8.607], [4.925, 0.256, 5.769], [0.286, 9.252, 11.625], [9.61, 0.079, 6.195], [5.833, 0.377, 8.235], [3.057, 1.901, 11.558], [0.012, 7.313, 8.887], [5.95, 8.423, 5.439], [5.747, 9.278, 8.505], [8.035, 1.787, 10.069], [3.821, 2.114, 15.1], [7.364, 8.308, 6.283], [5.907, 1.28, 11.949], [2.105, 6.207, 7.854], [0.706, 5.264, 12.813], [8.967, 1.576, 6.017], [8.682, 4.475, 13.088], [4.511, 8.769, 7.56], [5.314, 8.733, 9.968], [7.072, 8.589, 7.867], [4.584, 9.181, 5.966], [8.368, 3.11, 10.952], [2.352, 0.49, 12.088], [1.116, 0.447, 8.316], [2.007, 3.042, 12.018], [8.209, 4.13, 6.708], [3.106, 8.949, 5.288], [8.616, 9.356, 12.807], [3.267, 5.323, 12.471], [8.898, 0.481, 10.602], [5.668, 10.286, 12.375], [8.014, 2.541, 6.94], [8.266, 6.064, 8.608], [9.335, 8.559, 14.08], [0.682, 6.831, 7.483], [0.907, 7.991, 6.404], [6.956, 2.192, 12.911], [9.192, 9.523, 11.291], [1.533, 2.036, 8.301], [7.52, 3.682, 12.247], [8.243, 2.182, 8.511], [1.633, 5.071, 10.347], [2.145, 10.183, 7.323], [6.48, 2.259, 6.532], [1.736, 9.766, 11.151], [10.131, 0.107, 7.753], [10.202, 5.732, 6.827], [6.297, 4.671, 11.951], [7.892, 6.78, 6.114], [8.597, 5.654, 7.058], [3.987, 2.076, 7.341], [8.492, 9.428, 5.876], [9.386, 6.04, 11.044], [1.938, 4.675, 11.904], [3.787, 6.508, 9.851], [6.478, 1.467, 10.452], [5.31, 1.259, 6.973], [0.48, 10.253, 5.317], [3.416, 1.917, 9.989], [3.064, 2.584, 8.539], [1.373, 10.445, 9.774], [4.5, 2.082, 12.27], [2.675, 5.5, 9.174], [4.228, 7.785, 10.786], [9.633, 5.701, 12.61], [2.167, 10.314, 17.008], [6.412, 0.071, 14.976], [1.969, 9.336, 20.898], [5.51, 8.033, 16.969], [7.058, 6.968, 16.107], [6.05, 6.982, 14.363], [8.967, 9.336, 20.897], [3.827, 9.237, 17.375], [5.086, 5.419, 13.448], [3.719, 9.009, 22.711], [5.352, 0.144, 17.236], [5.98, 4.0, 14.474], [0.186, 0.33, 19.051], [1.964, 1.363, 20.697], [3.11, 3.583, 16.388], [6.229, 2.603, 16.77], [3.708, 5.395, 18.973], [5.468, 4.084, 20.897], [7.276, 2.796, 18.987], [8.969, 4.088, 20.9], [5.262, 6.566, 18.607], [0.334, 9.029, 14.484], [3.717, 1.317, 22.651], [0.217, 6.569, 22.662], [3.719, 10.448, 21.18], [9.354, 3.487, 17.393], [7.218, 6.568, 22.656], [1.969, 4.087, 20.895], [8.612, 5.922, 16.871], [7.283, 0.263, 18.929], [3.676, 0.189, 19.072], [5.542, 1.645, 18.581], [0.22, 3.758, 22.71], [7.815, 8.239, 17.805], [5.468, 7.863, 22.287], [0.217, 10.45, 21.181], [9.067, 1.634, 18.598], [7.216, 3.758, 22.712], [8.808, 0.735, 16.84], [0.217, 9.011, 22.71], [8.966, 1.364, 20.7], [3.501, 5.166, 15.076], [5.79, 2.078, 14.952], [3.738, 2.643, 18.08], [1.496, 4.836, 17.155], [7.311, 10.011, 16.861], [9.076, 6.942, 18.605], [8.967, 7.864, 22.287], [8.969, 6.615, 20.703], [3.719, 6.567, 22.659], [5.467, 2.612, 22.286], [5.465, 1.363, 20.7], [0.217, 1.317, 22.653], [1.944, 1.256, 18.476], [7.216, 9.009, 22.711], [2.543, 7.508, 16.739], [5.466, 6.611, 20.703], [0.061, 5.328, 19.032], [8.968, 2.612, 22.286], [1.967, 7.865, 22.291], [1.589, 2.287, 16.473], [7.204, 5.668, 19.121], [0.218, 5.202, 21.188], [5.469, 9.334, 20.895], [3.719, 5.201, 21.186], [7.218, 1.316, 22.657], [1.975, 6.691, 18.486], [7.218, 5.199, 21.185], [1.966, 6.615, 20.706], [1.968, 2.612, 22.283], [7.219, 10.45, 21.183], [3.718, 3.758, 22.71], [3.62, 9.171, 14.8], [2.25, 7.122, 14.626], [3.69, 7.947, 18.905], [5.906, 5.502, 16.968], [5.435, 9.023, 13.862], [0.327, 7.793, 18.478], [0.592, 2.793, 18.899], [4.789, 7.479, 12.272], [1.862, 0.485, 14.931], [7.403, 4.213, 17.58]]}, "structure_after_r2SCAN": {"cell_angstrom": [10.5, 10.5, 28.0], "elements": "Si O O O O Si Si O O O Si O Si O O Si Si O Si Si O O O O O O O Si O O Si O O O O O O O Si O Si Si O O Si O Si O O O O Si O O O O Si O O O Si O O Si O O Si O O Si Si Si O O O O Hf O O Hf Hf O O O O O Hf O O O O O Hf O O O Hf O O O O O O Hf O O Hf Hf Hf O O O O O Hf O O Hf Hf Hf O O Hf O O Hf O O O O Hf Hf O O Hf O Hf O Hf Hf O Hf Hf O O Nd O O Sc O O O Nd Sc", "tags": "1111101001001000110101010100110100111100100110101001001000011110010110111121112112111211121211222122111121221212211111122222212121221122221222221111111111", "positions_angstrom": [[0.291, 3.987, 17.848], [8.613, 8.345, 10.3], [2.836, 8.602, 11.04], [8.28, 8.545, 15.237], [9.441, 6.949, 13.543], [1.683, 9.349, 6.011], [9.15, 6.92, 9.704], [3.358, 4.165, 8.607], [4.925, 0.256, 5.769], [0.304, 9.215, 11.575], [9.61, 0.079, 6.195], [5.833, 0.377, 8.235], [3.073, 1.891, 11.548], [0.012, 7.313, 8.887], [5.95, 8.423, 5.439], [5.747, 9.278, 8.505], [8.056, 1.779, 10.063], [3.83, 2.022, 15.0], [7.364, 8.308, 6.283], [5.923, 1.24, 11.893], [2.105, 6.207, 7.854], [0.683, 5.222, 12.799], [8.967, 1.576, 6.017], [8.645, 4.46, 13.082], [4.511, 8.769, 7.56], [5.325, 8.719, 9.954], [7.072, 8.589, 7.867], [4.584, 9.181, 5.966], [8.402, 3.085, 10.957], [2.334, 0.494, 12.079], [1.116, 0.447, 8.316], [2.049, 3.054, 12.002], [8.209, 4.13, 6.708], [3.106, 8.949, 5.288], [8.665, 9.379, 12.799], [3.239, 5.384, 12.445], [8.914, 0.463, 10.576], [5.678, 10.24, 12.268], [8.014, 2.541, 6.94], [8.266, 6.064, 8.608], [9.38, 8.532, 14.038], [0.682, 6.831, 7.483], [0.907, 7.991, 6.404], [6.982, 2.125, 12.866], [9.209, 9.51, 11.273], [1.533, 2.036, 8.301], [7.506, 3.644, 12.226], [8.243, 2.182, 8.511], [1.621, 5.074, 10.333], [2.145, 10.183, 7.323], [6.48, 2.259, 6.532], [1.75, 9.754, 11.135], [10.131, 0.107, 7.753], [10.202, 5.732, 6.827], [6.271, 4.601, 11.88], [7.892, 6.78, 6.114], [8.597, 5.654, 7.058], [3.987, 2.076, 7.341], [8.492, 9.428, 5.876], [9.386, 5.997, 11.018], [1.934, 4.686, 11.89], [3.793, 6.505, 9.825], [6.49, 1.481, 10.408], [5.31, 1.259, 6.973], [0.48, 10.253, 5.317], [3.424, 1.901, 9.979], [3.064, 2.584, 8.539], [1.395, 10.442, 9.762], [4.522, 2.041, 12.247], [2.675, 5.5, 9.174], [4.242, 7.77, 10.761], [9.614, 5.665, 12.586], [2.211, 10.215, 16.913], [6.405, -0.026, 14.871], [2.0, 9.264, 20.775], [5.538, 7.979, 16.861], [7.102, 6.91, 16.015], [6.107, 6.925, 14.27], [8.999, 9.264, 20.774], [3.866, 9.162, 17.331], [5.098, 5.37, 13.414], [3.751, 8.938, 22.588], [5.373, 0.086, 17.133], [5.989, 3.918, 14.381], [0.209, 0.252, 18.918], [1.996, 1.291, 20.574], [3.127, 3.501, 16.293], [6.229, 2.544, 16.661], [3.747, 5.315, 18.84], [5.5, 4.012, 20.774], [7.308, 2.73, 18.867], [9.0, 4.016, 20.777], [5.298, 6.486, 18.492], [0.4, 8.958, 14.413], [3.749, 1.245, 22.528], [0.248, 6.497, 22.538], [3.751, 10.377, 21.057], [9.382, 3.408, 17.266], [7.25, 6.496, 22.533], [2.001, 4.016, 20.772], [8.658, 5.863, 16.747], [7.31, 0.194, 18.813], [3.705, 0.115, 18.961], [5.57, 1.584, 18.471], [0.252, 3.686, 22.587], [7.83, 8.158, 17.729], [5.499, 7.791, 22.164], [0.249, 10.379, 21.058], [9.096, 1.561, 18.477], [7.248, 3.686, 22.589], [8.794, 0.688, 16.715], [0.249, 8.939, 22.587], [8.997, 1.292, 20.577], [3.536, 5.114, 14.996], [5.796, 1.984, 14.864], [3.756, 2.57, 17.972], [1.528, 4.744, 17.045], [7.329, 9.934, 16.77], [9.107, 6.865, 18.496], [8.999, 7.792, 22.164], [9.001, 6.543, 20.58], [3.751, 6.496, 22.536], [5.499, 2.54, 22.163], [5.497, 1.291, 20.577], [0.249, 1.246, 22.53], [1.964, 1.171, 18.362], [7.248, 8.937, 22.588], [2.609, 7.438, 16.658], [5.497, 6.539, 20.58], [0.079, 5.242, 18.91], [9.0, 2.54, 22.163], [1.999, 7.793, 22.167], [1.611, 2.196, 16.352], [7.239, 5.588, 18.996], [0.25, 5.131, 21.064], [5.501, 9.262, 20.772], [3.75, 5.129, 21.062], [7.25, 1.245, 22.534], [2.005, 6.614, 18.383], [7.25, 5.128, 21.062], [1.998, 6.543, 20.583], [2.0, 2.541, 22.16], [7.251, 10.379, 21.06], [3.749, 3.687, 22.587], [3.592, 9.083, 14.6], [2.294, 7.103, 14.539], [3.725, 7.866, 18.838], [5.951, 5.44, 16.85], [5.45, 8.955, 13.754], [0.361, 7.706, 18.36], [0.623, 2.719, 18.781], [4.822, 7.441, 12.223], [1.938, 0.396, 14.856], [7.438, 4.135, 17.448]]}, "notes_on_the_results": {"known_limit": "Where our DFT code holds a lanthanide's 4f shell in the core, it uses pslibrary's PAW files with an added f projector. That projector was set by agreement with VASP, so a repeat in VASP isn't wholly independent. "}, "run_times": ["melt and quench of 2 cells with the learned potential PET-MAD, 64 runs (154 atoms): 2,997 to 4,966 s each on 4 vCPUs (AMD EPYC, Intel Xeon).", "r²SCAN relaxation in our DFT code, 128 runs (154 atoms): 98 to 805 s each on 16 vCPUs (AMD EPYC, Intel Xeon).", "HSE06 single point in our DFT code, 4 runs (154 atoms): 372 to 585 s each on 16 vCPUs (AMD EPYC)."]}